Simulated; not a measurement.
{"formula": "Ba3ZnPu2O9", "space_group": "P-3m1", "property": "relaxed structure and formation energy", "method": {"name": "r²SCAN+U (U = 1 eV on Pu)", "program": "dft", "known_error": "On 18 oxides and halides of Np and Pu in our tests, each left out of the fit of its elements' energies, it missed measured formation enthalpies by 0.04 eV per atom on average, but, partly against estimated enthalpies, it put some halides 0.05 to 0.27 too low."}, "notes": ["A learned potential took the relaxation's first steps, and DFT finished it. No distortion of lower symmetry was looked for, except any that an order of spins or orbitals brings, so the crystal may be unstable against one.", "The values with spin–orbit coupling rest on a further run, with no atom moved and the spins started along c. All the others leave it out.", "The hull is built from a list of measured and predicted phases of these elements, in the same method. Most of those were relaxed by a learned potential and then loosely by DFT, which in a few left the potential's cell as it was.", "The energies of the metals with a U, and of O₂, F₂ and Cl₂, each have a shift that is fitted to measured formation enthalpies.", "The density takes Pu's mass number as 244.", "A label such as Ba1 counts that element's sites, in the structure's order.", "The formation energy is relative to bcc Ba, hcp Zn, Pu's fitted energy and O₂'s fitted energy.", "Our list of phases has no other structure of this formula, so none was compared.", "The moments on plutonium are the spins alone, without the orbital moment, which opposes the spin and is usually as large or larger. The real moments on plutonium, and their order, may be quite different, or they may vanish.", "Plutonium has no stable isotope, so this crystal is radioactive.", "The formation energy isn't corrected for spin–orbit coupling.", "In our tests on NpO₂ and PuO₂, the gap in r²SCAN+U was 0.9 to 1.4 eV too narrow (against the measured gaps in McCleskey et al., J. Appl. Phys. 113, 013515, 2013).", "r²SCAN+U can choose the wrong magnetic order, or give one to a crystal that really has none."], "caution": "Some of these results are doubtful; see the notes after them.", "structure": {"cell": {"a": 5.996, "c": 7.41}, "sites": [["Ba", "1a", 0, 0, 0], ["Ba", "2d", "1/3", "2/3", 0.3491], ["Zn", "1b", 0, 0, 0.5], ["Pu", "2d", "1/3", "2/3", 0.8246], ["O", "3e", 0.5, 0, 0], ["O", "6i", 0.1673, 0.8327, 0.666]], "relaxed_in": "r²SCAN+U (U = 1 eV on Pu)", "before_relaxation": {"source": "a calculated one from the Alexandria database", "space_group": "P-3m1", "cell": {"a": 6.038, "c": 7.474}, "sites": [["Ba", "1a", 0, 0, 0], ["Ba", "2d", "1/3", "2/3", 0.3504], ["Zn", "1b", 0, 0, 0.5], ["Pu", "2d", "1/3", "2/3", 0.8275], ["O", "3e", 0.5, 0, 0], ["O", "6i", 0.1685, 0.8315, 0.668]]}}, "values": {"formation_energy_eV_per_atom": -2.968, "energy_above_hull_meV_per_atom": 7, "band_gap_eV": 1.91, "gap_is_direct": false, "least_direct_gap_eV": 1.93, "density_g_per_cm3": 7.99, "volume_Å3_per_atom": 15.38, "magnetic_order": "antiferromagnetic", "kind_of_order_is_decided_in_this_method": true, "net_moment_μB_per_formula_unit": 0.0, "band_gap_with_spin_orbit_eV": 1.84, "dimensions_of_bonding": 3, "is_polar": false, "nearest_neighbours_Å": {"Pu–O": 2.09, "Zn–O": 2.13, "Ba–O": 2.91}, "neighbours": {"Ba1": "12 O (6 at 3.00 and 6 at 3.02 Å) [BaO₁₂ cuboctahedron]", "Ba2": "12 O (3 at 2.91, 6 at 3.00 and 3 at 3.11 Å) [BaO₁₂ cuboctahedron]", "Zn": "6 O at 2.13 Å [ZnO₆ octahedron]", "Pu": "6 O (3 at 2.09 and 3 at 2.16 Å) [PuO₆ octahedron]", "O1": "2 Pu at 2.16 Å (180° apart) and 4 Ba (2 at 3.00 and 2 at 3.11 Å)", "O2": "1 Pu at 2.09 Å, 1 Zn at 2.13 Å and 4 Ba (1 at 2.91, 2 at 3.00 and 1 at 3.02 Å)"}, "shortest_distances_of_other_pairs_Å": {"Ba–Pu": 3.52, "Ba–Zn": 3.64}, "lowest_mixture_of_other_formulas": [{"formula": "Ba2PuO5", "space_group": "C2/c", "share_of_atoms": 0.533, "formation_energy_eV_per_atom": -3.037, "structure_is_from": "Alexandria"}, {"formula": "BaPuO3", "space_group": "Pnma", "share_of_atoms": 0.333, "formation_energy_eV_per_atom": -3.381, "structure_is_from": "the Materials Project"}, {"formula": "ZnO", "space_group": "P6_3mc", "share_of_atoms": 0.133, "formation_energy_eV_per_atom": -1.71, "structure_is_from": "the Materials Project"}], "energy_above_that_mixture_meV_per_atom": 7}, "notes_on_the_results": {"notes": ["Through its 12 O, Ba1 shares faces with 6 Ba, 2 Zn and 6 Pu, and corners with 12 Ba. Through its 12 O, Ba2 shares faces with 6 Ba, 3 Zn and 5 Pu, and corners with 12 Ba. Through its 6 O, Zn shares faces with 8 Ba, and corners with 6 Pu. Through its 6 O, Pu shares faces with 8 Ba, and corners with 3 Zn and 3 Pu (Pu–O–Pu 180°).", "An order of the f orbitals shifts atoms by up to 0.10 Å, which is averaged out in the structure that is given.", "Occupations of the f shells' natural orbitals, out of 1 for each spin, with U = 1 eV on Pu: Pu, majority 0.99 × 3, 0.32, 0.31 × 2, 0.04 and minority 0.20 × 3, 0.09, 0.08 × 2, 0.00. These 5f orbitals are found without spin–orbit coupling, which would mix them, so the real states are combinations of them.", "The electrons with a U may settle in several states, and this is the lowest that a search found in this cell. The orbitals with a U have less symmetry than the starting structure, and the atoms were free to follow.", "The band gap is indirect, from M to L. The least direct gap lies at M."]}, "run_times": {"relaxation_and_ground_state": ["The learned potential PET-OMat, first guess at the structure, which DFT may not use (15 atoms): 13 s on 4 vCPUs (Intel Xeon).", "r²SCAN+U single point, 12 runs: from 12 s (15 atoms, 36 k-points, light settings) to 1.8 min (15 atoms, 36 k-points, spin-polarised) on 4 vCPUs (Intel Xeon), summing to 11 min.", "r²SCAN+U single point, 5 runs (spin-polarised): from 22 s to 91 s (both of those: 30 atoms, 18 k-points, light settings) on 16 vCPUs, summing to 4.3 min.", "r²SCAN+U search for the lowest filling of the orbitals, 3 runs (15 atoms, 18 k-points, spin-polarised, light settings): 37 s to 6.6 min each on 4 vCPUs (Intel Xeon), summing to 13 min.", "r²SCAN+U relaxation, 3 runs (15 atoms, 36 k-points, spin-polarised): from 2.1 min (4 steps) to 7.3 min (13 steps) on 4 vCPUs (Intel Xeon), summing to 14 min.", "r²SCAN+U relaxation, 2 runs (15 atoms, 240 k-points, spin-polarised): 36 s (2 steps) and 16 min (11 steps) on 16 vCPUs.", "r²SCAN+U single point with band energies, 2 runs (15 atoms, 240 k-points, spin-polarised): 42 s (bands at 54 k-points) and 1.9 min (bands at 31 k-points) on 16 vCPUs.", "r²SCAN+U single point with band energies (15 atoms, 36 k-points, bands at 11 k-points, spin-polarised): 87 s on 4 vCPUs (Intel Xeon).", "r²SCAN+U+SOC single point with band energies (15 atoms, 36 k-points, bands at 11 k-points): 49 s on 16 vCPUs (AMD EPYC).", "Together these used 9.0 vCPU-hours."]}}